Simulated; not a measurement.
{"formula": "C7H6N4O2", "space_group": "P2_1/c", "property": "band gap", "method": {"name": "HSE06, without phonons or spin–orbit coupling, but for the values that name the coupling", "program": "dft", "known_error": ""}, "notes": ["Coordinates of k are in the reciprocal axes of the conventional cell."], "structure": {"cell": {"a": 4.726, "b": 9.4, "c": 15.315, "beta": 92.56}, "sites": [["C", "4e", 0.0405, 0.2268, 0.2373], ["C", "4e", 0.0693, 0.1332, 0.1672], ["C", "4e", 0.2931, 0.7417, 0.4079], ["C", "4e", 0.3174, 0.1483, 0.5118], ["C", "4e", 0.3231, 0.6646, 0.8373], ["C", "4e", 0.4343, 0.6617, 0.5589], ["C", "4e", 0.4575, 0.0543, 0.6582], ["H", "4e", 0.1293, 0.5154, 0.0744], ["H", "4e", 0.1761, 0.2173, 0.296], ["H", "4e", 0.2281, 0.0501, 0.1718], ["H", "4e", 0.2577, 0.5908, 0.5439], ["H", "4e", 0.3714, 0.1017, 0.9273], ["H", "4e", 0.3885, 0.7272, 0.6153], ["O", "4e", 0.157, 0.1391, 0.4464], ["O", "4e", 0.4171, 0.5337, 0.2146], ["N", "4e", 0.0951, 0.6404, 0.4053], ["N", "4e", 0.155, 0.6726, 0.7652], ["N", "4e", 0.2907, 0.0582, 0.5816], ["N", "4e", 0.4692, 0.747, 0.9824]], "relaxed_in": "r²SCAN+rVV10", "starting_structure": "a measured one from the Crystallography Open Database"}, "values": {"band_gap_eV": 3.35, "gap_type": "direct", "valence_top_at": "zone-boundary point k = (0.5, 0, 0)", "conduction_bottom_at": "zone-boundary point k = (0.5, 0, 0)", "least_direct_gap_eV": 3.35, "band_gap_with_spin_orbit_eV": 3.35}, "ground_state": {"method": "r²SCAN+rVV10", "program": "dft", "energy_above_hull_meV_per_atom": 180, "band_gap_eV": 2.48, "magnetic_order": "none"}, "notes_on_the_results": {"notes": ["Spin–orbit coupling doesn't change the gap in r²SCAN on this structure, and so is taken not to change HSE06's.", "The remaining notes are on the crystal's structure and ground state.", "Its volume ends 6% smaller than in the measured structure from which it began. The calculation leaves out thermal and zero-point expansion."]}, "run_times": {"this_property": ["HSE06 single point with band energies (76 atoms, 20 k-points, bands at 6 k-points): 60 s on 32 vCPUs (Intel Xeon).", "r²SCAN single point, 2 runs (76 atoms): 16 s (16 k-points) and 20 s (60 k-points) on 16 vCPUs (Intel Xeon).", "r²SCAN single point with band energies, 2 runs (76 atoms, 16 k-points): 21 s (bands at 31 k-points) and 59 s (bands at 56 k-points) on 16 vCPUs (Intel Xeon).", "r²SCAN+SOC single point with band energies (76 atoms, 16 k-points, with a search for the band edges over many further k-points): 54 s on 16 vCPUs (Intel Xeon).", "Together these used 77 vCPU-minutes.", "Of these, the runs added for a study of the band edges with spin–orbit coupling (methods run: r²SCAN, r²SCAN+SOC) used 45 vCPU-minutes.", "A calculation may also rest on runs that weren't added for it."]}}